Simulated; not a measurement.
{"film": "amorphous In–Ga–Zn oxide (In:Ga:Zn = 2:1:3)", "defect": "an oxygen vacancy", "method": "Plane-wave PAW DFT in VASP 6.6.1, with the potentials In_d, Ga_d_GW, Zn, O and H, at 450 eV, in a periodic amorphous cell of about 72 metal atoms, made self-consistent at the one k-point (¼, ¼, ¼). Each run begins with a rough one in PBEsol, which in a charged cell gives a BRMIX warning, as it starts from neutral atoms. Every run is a single point at a structure that r²SCAN relaxed in our DFT code, in a cell that a learned potential had quenched. A defect's structure is a minimum from a search about one site. It needn't be the lowest there, nor its charge the stable one. The cell has one defect for about 100 O, and a uniform background cancels any charge. Its O are matched to the perfect film's by the least movement, which also names any vacant site, and a distance from the defect is from the nearest of that site and its H. r²SCAN and LAK are meta-GGAs, and HSE06 is a screened hybrid. A quadrupole coupling, as NMR sees it, is C_Q = eQV_zz/h, where V_zz is the largest principal value in size of the electric field gradient at the nucleus, with the atoms at rest and no spin. η is that tensor's asymmetry, from 0 to 1, and near 1 the sign of C_Q means little. Q is 2.85783 for ²H, −25.58 for ¹⁷O, 772 for ¹¹⁵In, 107 for ⁷¹Ga and 122 for ⁶⁷Zn, in mb (Pyykkö, Mol. Phys. 116, 1328, 2018), the last good to 8%. The cores are frozen, so their polarisation is left out. The atoms described are any H, any hydroxyl's O, the nearest metal to any H on metal and, where electrons are trapped, the nearby metal or pair of metals whose spheres gain most s electrons in r²SCAN. Beside an H, those must also match the metals that hold the electrons in our DFT code. If that leaves no O or no metal, the most changed one is added, which is that within 4 Å whose 1s level the defect moves most, up or down. In, Ga and Zn count as bonded to O within 2.65, 2.35 and 2.5 Å, and to H within 2.45, 2.2 and 2.25, and H to O within 1.3.", "film's_making": "The film is modelled by 7 cubic, periodic and stoichiometric cells of 162 atoms, with no surface and no hydrogen of their own. A learned potential cooled each from a melt, at 10 K/ps from 1,900 to 700 K, at no pressure. 3 more of this film's cells were dropped for beginning to crystallise. r²SCAN relaxed the cells to zero pressure, though a cube keeps a shear stress of about 1 GPa, and aged them: it put a vacancy (neutral, and +2) or a proton at each O, or a hydride beside each metal atom, relaxed, undid that and relaxed again, and kept any form that was over 0.04 eV lower with no O–O or metal–metal bond. A wider search can still find lower ones. A sputtered or ALD film isn't made so, and its structure may differ.", "known_errors": "Against PySCF's r²SCAN with all electrons in 11 small molecules, the gradients at In, Ga and Zn were on average 10 to 12% too small with the usual potentials, and 2 to 4% with semicore ones, which free the next s and p shells. With either they were about 4% too small at O, and 3% too large at H. In four cells of amorphous InGaZnO₄, semicore potentials raised In's by 10%, Ga's by 9% and Zn's by 4%. No value here is corrected for that. In five defects' cells with the usual potentials, a cutoff of 600 eV or four k-points moved an element's in r²SCAN by under 1% on average. No larger cell was tried, and no second code has repeated a film.", "lab_check": "Against seven measured couplings of Zn, Ga and O in crystalline oxides and hydroxides, r²SCAN's median miss was 20%, which misses our bar of 15%, LAK's 20% and HSE06's 18%. r²SCAN's were 20 to 26% too small at three Ga, 43% at the one Zn, and up to 17% too large at three O. With semicore potentials, which we tried afterwards, its median miss was 18%. We found none at In or H, or in a film.", "series": "Quadrupole couplings: oxygen vacancies in amorphous In–Ga–Zn oxide (In:Ga:Zn = 2:1:3)", "cell": {"name": "cell 7, site 72", "atoms_with_no_defect": "In24 Ga12 Zn36 O90", "side_Å": 12.76, "film's_density_g/cm³": 6.06}, "charge": "+2", "metals_about_the_vacant_site_in_the_perfect_film": "Ga2Zn2", "atoms_within_4_Å_of_the_defect_or_described_below,_by_their_numbers_in_this_cell,_xyz_in_Å": "the vacant site: 0.00 0.00 0.00; Ga 31: -1.78 -0.01 1.06; Zn 52: 1.77 -0.99 0.74; O 150: 0.70 -2.03 -0.52; O 130: -0.51 1.18 1.81; O 152: -1.77 -1.43 -0.25; Zn 37: 0.76 2.20 0.68; Ga 35: -0.62 -1.51 -1.81; O 94: 2.14 0.91 1.26; O 72: 0.65 2.43 -1.20; O 153: -2.77 1.25 0.18; O 127: -1.39 -0.12 -2.73; Zn 58: -0.79 -3.11 0.38; O 89: -2.02 -1.15 2.51; O 78: 1.55 -1.56 2.65; Zn 50: 2.28 1.86 -1.97; O 142: 3.41 -1.29 -0.26; Zn 45: -0.29 -2.05 3.04; In 10: -2.86 1.27 -1.97; Zn 46: 2.48 -2.68 -1.34", "about_this_form": ["A wider search in r²SCAN has since found a lower form at this site and charge."], "nuclei": [{"nucleus": "¹⁷O of atom 150", "is": "the most changed O within 4 Å", "neighbours_(and_how_many_O_each_metal_has)": "Ga at 1.91 Å (4 O), Zn at 1.96 Å (4 O), Zn at 2.04 Å (4 O), Zn at 2.07 Å (4 O)", "from_the_defect_Å": 2.21, "in_the_perfect_film": "Zn at 1.95 Å (4 O), Zn at 1.96 Å (4 O), Ga at 1.98 Å (5 O), Zn at 2.09 Å (5 O)", "moved_from_there_Å": 0.45, "in_the_perfect_film_in_r²SCAN": {"C_Q_MHz": 3.28, "η": 0.39}, "C_Q_MHz": {"r²SCAN": 2.37, "LAK": 2.38, "HSE06": -2.44}, "η": {"r²SCAN": 0.98, "LAK": 0.91, "HSE06": 0.96}}, {"nucleus": "⁶⁷Zn of atom 52", "is": "the most changed metal within 4 Å", "neighbours": "O at 1.93, 1.96, 2.00 and 2.01 Å; nearest metal Zn at 2.77 Å", "from_the_defect_Å": 2.16, "in_the_perfect_film": "O at 2.00, 2.00, 2.05, 2.09 and 2.14 Å; nearest metal Zn at 2.81 Å", "moved_from_there_Å": 0.2, "in_the_perfect_film_in_r²SCAN": {"C_Q_MHz": 7.7, "η": 0.41}, "C_Q_MHz": {"r²SCAN": 23.6, "LAK": 24.0, "HSE06": 23.9}, "η": {"r²SCAN": 0.28, "LAK": 0.28, "HSE06": 0.3}}], "other_atoms_within_4_Å": {"columns": "the atom (and its neighbours), its distance from the defect in Å, C_Q in MHz in the perfect film in r²SCAN, the same here in r²SCAN, LAK and HSE06, and η here in r²SCAN", "rows": ["Ga 31 (4 O) 2.07 19.5 32.3 32.3 33.2 0.63", "O 130 (Ga2Zn, was GaZn2) 2.22 4.68 5.28 5.00 5.45 0.53", "O 152 (Ga2Zn2) 2.29 -1.09 -3.32 -3.23 -3.43 0.39", "Zn 37 (4 O) 2.42 -18.7 -21.4 -21.5 -22.4 0.18", "Ga 35 (4 O, was 5 O) 2.44 19.6 30.3 30.4 31.5 0.53", "O 94 (In2Zn2) 2.65 2.92 1.25 1.21 1.36 0.40", "O 72 (InZn2) 2.78 5.56 4.90 4.59 5.11 0.32", "O 153 (InGaZn) 3.04 5.42 5.39 5.10 5.59 0.71", "O 127 (InGaZn) 3.07 5.87 5.80 5.38 6.05 0.75", "Zn 58 (4 O) 3.23 24.1 24.6 25.0 25.2 0.84", "O 89 (In2GaZn, was InGaZn) 3.43 -4.21 3.37 3.24 3.48 0.65", "O 78 (InZn3) 3.44 -1.68 1.23 1.15 1.26 0.91", "Zn 50 (4 O) 3.54 -26.9 -26.4 -26.6 -28.0 0.77", "O 142 (Zn4) 3.65 3.46 3.79 3.58 3.94 0.36", "Zn 45 (4 O) 3.68 -12.6 16.3 16.5 16.7 0.35", "In 10 (6 O) 3.70 82 67 65 72 0.18", "Zn 46 (4 O) 3.89 -12.5 20.6 21.0 21.1 0.37"]}, "run_times": ["r²SCAN ground state, with core levels and field gradients, in VASP, 2 runs (161 to 162 atoms): 465 to 515 s each on 16 vCPUs (Intel Xeon).", "LAK ground state, with core levels and field gradients, in VASP (161 atoms): 457 s on 16 vCPUs (AMD EPYC).", "HSE06 ground state, with core levels and field gradients, in VASP (161 atoms): 2,550 s on 16 vCPUs (AMD EPYC)."]}